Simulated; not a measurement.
{"formula": "HoHSe", "space_group": "P-6m2", "property": "large polarons", "method": {"name": "r²SCAN, by Fröhlich's model and Feynman's solution of it, from the band masses, the Born charges and the vibrations at Γ", "program": "our DFT code", "known_error": "In our tests on six simple semiconductors and halides, the electrons' coupling lay within 20% of the value that follows from measurements in five (listed by Devreese, arXiv:cond-mat/0004497) and was half of it in CuCl (whose measured phonon we took from memory), and holes, edges of d or f bands and compounds of Pb, Bi or Po weren't tested; none of those tests used our PAW files with 4f in the core."}, "notes": ["Spin–orbit coupling is left out. Where an edge is made of the levels of Se, other than s levels, it can change that carrier's mass severalfold, and the other values change with the mass.", "With 4f held in the core, the band edges are those of the other electrons, and the real crystal may have a 4f level between them.", "Masses are in electron masses, at the polar phonons' energy from each band edge, and α is the Fröhlich coupling. The model leaves out short-range forces, which can trap a carrier whatever its α.", "The remaining notes are on the crystal's structure and ground state.", "Ho is calculated as trivalent, with its 4f electrons held in the core, so their moment and levels are left out. Its PAW file is pslibrary's, regenerated with an added f projector that was set by agreement with VASP.", "The gap in r²SCAN is usually too narrow, but the 4f levels that are left out, above all Pr's and Tb's, can really lie inside a wide gap, and make the real one narrower still."], "caution": "The crystal's structure or ground state is in some doubt; see the notes after the results.", "structure": {"cell": {"a": 3.803, "c": 3.885}, "sites": [["Ho", "1a", 0, 0, 0], ["H", "1c", "1/3", "2/3", 0], ["Se", "1f", "2/3", "1/3", 0.5]], "relaxed_in": "r²SCAN", "starting_structure": "a calculated one from the Materials Project"}, "values": {"electron_frohlich_coupling": 0.514, "electron_polaron_binding_meV": 24, "electron_polaron_mass_m_e": 0.28, "hole_frohlich_coupling": 0.508, "hole_polaron_binding_meV": 24, "hole_polaron_mass_m_e": 0.25, "mean_longitudinal_polar_phonon_meV": 48}, "ground_state": {"method": "r²SCAN", "program": "our DFT code", "energy_above_hull_meV_per_atom": 0, "magnetic_order_without_4f_moments": "none"}, "notes_on_the_results": {"notes": ["ε∞ is 7.87 and ε₀ is 13.5, and 1/ε∞ − 1/ε₀, as a mean over directions, is 0.0531. The longitudinal polar modes that screen most lie between 24 and 150 meV. One mean stands for them only roughly.", "Electrons, at Γ: the conductivity mass is 0.26, and α uses ⟨√m⟩² = 0.27. Summed over the polar modes, α is 0.51, and with a mean phonon of 47 meV the length √(ħ/2mω) is 17.2 Å. The polaron is bound by 24.3 meV, and its mass is 0.28.", "Holes, at A: the conductivity mass is 0.23, and α uses ⟨√m⟩² = 0.26. Summed over the polar modes, α is 0.51, and with a mean phonon of 46 meV the length √(ħ/2mω) is 17.7 Å. The polaron is bound by 23.7 meV, and its mass is 0.25. With the band's anisotropy, the coupling is taken to add to the polaron's mass as α = 0.58 would in a round band. By direction and band, the masses run from about 0.16 to 0.94 or more, so one mass stands for them only roughly.", "The remaining notes are on the crystal's structure and ground state.", "Learned potentials relaxed some other structures of this formula and put them higher, and DFT didn't calculate them, so one may still be lower."]}, "run_times": {"this_property": ["Our DFT code, r²SCAN DFPT Γ-point phonons, permittivity and Born charges with their ground state (3 atoms, 7×7×7 k-mesh, 8×8×8 k-mesh for the field's response in a reduced basis, 2,352-point k-mesh for the sum of the electric susceptibility): 70 s on 4 vCPUs (AMD EPYC).", "Our DFT code, r²SCAN single point with band energies, 2 runs (3 atoms, 6×6×6 k-mesh, bands at 42 k-points): 5 to 6 s each on 4 vCPUs (AMD EPYC).", "Together these used 5.4 vCPU-minutes."]}}